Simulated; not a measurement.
{"formula": "YCuMg30O32", "space_group": "P4/mmm", "property": "Bader charges", "method": {"name": "r²SCAN, with Bader's analysis of the density", "program": "our DFT code", "known_error": "In our tests on over 100 crystals, our DFT code's and VASP's mean charges of an element differed by 0.01 e in the median, and by about 0.3 e at most, in perchlorates, where our DFT code's match a calculation with all the electrons."}, "notes": ["Sites are numbered by element in the order of the structure's list, and are given only where an element's atoms differ by 0.05 e or more.", "A Bader charge is not an oxidation state: in a salt it's usually smaller, and in an alloy it also counts how the atoms share the space.", "Our own script averages the atoms' charges, and gives any maximum of the density on a bond between two like atoms of a non-metal or metalloid to those atoms.", "The remaining notes are on the crystal's structure and ground state.", "r²SCAN binds monovalent Cu in oxides too weakly against divalent Cu and the metal, by about 0.1 eV for each Cu atom in our test against measurement. So it makes Cu₂O unstable against CuO and Cu, though the real one is stable.", "r²SCAN puts Cu's and Ag's filled d levels too high, so such a compound's gap is typically 0.8 to 1.5 eV too narrow, and can close."], "structure": {"cell": {"a": 8.486, "c": 8.481}, "sites": [["Y", "1a", 0, 0, 0], ["Cu", "1c", 0.5, 0.5, 0], ["Mg", "1b", 0, 0, 0.5], ["Mg", "1d", 0.5, 0.5, 0.5], ["Mg", "2e", 0, 0.5, 0.5], ["Mg", "2f", 0, 0.5, 0], ["Mg", "4j", 0.2596, 0.2596, 0], ["Mg", "4k", 0.2519, 0.2519, 0.5], ["Mg", "8s", 0.2575, 0, 0.2557], ["Mg", "8t", 0.2536, 0.5, 0.2486], ["O", "2g", 0, 0, 0.2597], ["O", "2h", 0.5, 0.5, 0.2634], ["O", "4i", 0, 0.5, 0.2535], ["O", "4l", 0.2582, 0, 0], ["O", "4m", 0.2505, 0, 0.5], ["O", "4n", 0.2377, 0.5, 0], ["O", "4o", 0.2481, 0.5, 0.5], ["O", "8r", 0.2495, 0.2495, 0.2495]], "relaxed_in": "r²SCAN", "starting_structure": "a calculated one from the Materials Project"}, "values": {"mean_charges_e": {"Y": 2.12, "Cu": 0.63, "Mg": 1.74, "O": -1.72}, "charges_of_unlike_sites_e": {"O1": -1.67, "O2": -1.69, "O3": -1.74, "O4": -1.67, "O5": -1.74, "O6": -1.69, "O7": -1.74, "O8": -1.74}, "mean_basin_volumes_Å3": {"Y": 11.0, "Cu": 10.6, "Mg": 4.5, "O": 14.2}}, "ground_state": {"method": "r²SCAN", "program": "our DFT code", "energy_above_hull_meV_per_atom": 50, "magnetic_order": "none"}, "run_times": {"this_property": ["Our DFT code, r²SCAN single point with Bader charges (64 atoms, 72 k-points): 54 s on 16 vCPUs (Intel Xeon)."]}}